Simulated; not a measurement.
{"formula": "CrPt3", "space_group": "Pm-3m", "property": "relaxed structure and ground state", "method": {"name": "PBE", "program": "VASP 6.6.1", "in_general": "The crystal is relaxed with density functional theory in VASP, a plane-wave PAW code, using PBE, a GGA functional, with spin. DFT starts from a learned potential's guess (PET-MAD or PET-OMat) where that lies near the starting structure, and from the starting structure too where the guess goes far. A few collinear magnetic orders are tried wherever a moment survives, and the relaxation keeps the starting symmetry unless such an order lowers it. All this is at 0 K, for perfectly ordered crystals, without zero-point energy, spin–orbit coupling, a Hubbard U or long-range dispersion forces. VASP gives the energies, forces and stresses, and our own optimiser moves the atoms and the cell, with the stress corrected for the finite cutoff."}, "structure": {"cell": {"a": 3.915}, "sites": [["Cr", "1a", 0, 0, 0], ["Pt", "3c", 0, 0.5, 0.5]], "relaxed_in": "PBE", "starting_structure": "a measured one from the Crystallography Open Database", "before_relaxation": {"space_group": "Pm-3m", "cell": {"a": 3.873}, "sites": [["Cr", "1a", 0, 0, 0], ["Pt", "3c", 0, 0.5, 0.5]]}}, "values": {"volume_Å3_per_atom": 15.0, "density_g_per_cm3": 17.63, "formation_energy_eV_per_atom": -0.251, "band_gap_eV": 0.0, "magnetic_order": "ferromagnetic", "net_spin_moment_μB_per_formula_unit": 2.7, "largest_atomic_spin_moment_μB": 2.75}, "measured": ["Measured at an unlisted temperature: a = 3.873 Å (Bronger and Klemm, Zeitschrift für anorganische und allgemeine Chemie 319, 58, 1962; COD 1524103). The relaxed volume is 3.3% larger."], "notes_on_the_results": {"notes": ["Relaxed CrPt₃: space group Pm-3m, 4 atoms in the primitive cell, 15.00 Å³ per atom, 17.63 g/cm³", "Neighbours: Cr has 12 Pt at 2.77 Å [cuboctahedron]. Pt has 4 Cr at 2.77 Å and 8 Pt at 2.77 Å [cuboctahedron]. The shortest Cr–Cr distance is 3.91 Å.", "Formation energy: −0.251 eV per atom, from antiferromagnetic bcc Cr (space group Im-3m) and fcc Pt (space group Fm-3m).", "Magnetism: ferromagnetic, with a net moment of 2.70 μB per formula unit (μ₀M = 0.524 T). The moments within atomic spheres, whose radii are about 0.4 of each atom's shortest bond and so grow with it, are Cr 2.75, Pt −0.05 μB.", "This is the lowest state found from six collinear starts. On the structure relaxed from parallel spins, rougher runs with fewer k-points give the states these energies in meV per Cr, by the share of Cr–Cr pairs that are opposed: parallel, 0; 1/6 at 3.91 Å, +34; all at 3.91 Å, +70; 1/3 at 3.91 Å, +143. With each relaxed and with the full k-points, the best other state lies 23 meV per Cr higher. The list leaves out further states, from +162 up.", "Band gap (PBE): none, so it is a metal. The density of states at the Fermi level, averaged over about 0.1 eV, is 1.33 per eV per atom. Its spin polarisation is 56%, in favour of the majority spin."]}, "run_times": {"this_calculation": ["VASP, PBE single point, 9 runs: from 12 s (4 atoms, 5×5×5 k-mesh, spin-polarised, light settings) to 85 s (8 atoms, 250 k-points, spin-polarised, light settings) on 16 vCPUs, summing to 5.9 min.", "VASP, PBE single point, 2 runs (16 atoms, spin-polarised): 3.5 min (128 k-points, light settings) and 6.6 min (512 k-points) on 32 vCPUs.", "The learned potential PET-OMat, finite-difference Hessian to precondition DFT's relaxation, 4 runs: from 7 s (4 atoms) to 8 s (16 atoms) on 4 vCPUs (Intel Xeon), summing to 29 s.", "VASP, PBE relaxation, 3 runs (spin-polarised): from 36 s (4 atoms, 2,048 k-points, 1 step) to 1.9 min (8 atoms, 6×6×6 k-mesh, 2 steps) on 16 vCPUs, summing to 3.5 min.", "VASP, PBE relaxation (16 atoms, 98 k-points, spin-polarised, 3 steps): 10 min on 32 vCPUs (AMD EPYC).", "VASP, PBE single point with band energies (4 atoms, 2,048 k-points, bands at 85 k-points, spin-polarised): 46 s on 16 vCPUs (Intel Xeon).", "Together these used 14 vCPU-hours."]}}